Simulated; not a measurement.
{"formula": "Lu2WO6", "space_group": "P2/c", "property": "point defect", "of": {"defect": "O vacancy", "site": ["O", "4g", 0.3476, 0.0332, 0.0696]}, "method": {"name": "HSE06 supercell at one k-point, with the atoms held where r²SCAN left them after a search in PBEsol, and corrected for its size", "program": "VASP 6.6.1, with our DFT code for the band gap and the permittivities, and pydefect 0.10.1 for the correction", "known_error": "Seven anion vacancies' levels were 0.5 eV from measured ones on average."}, "notes": ["The remaining notes are on the crystal's structure and ground state.", "In a wide-gap oxide of Ti, V, Nb, Ta, Mo or W, the gap in r²SCAN is typically 0 to 15% below the measured edge of absorption, by our tests.", "With spin–orbit coupling a gap in r²SCAN is usually too narrow, so it needn't be nearer the real one than the gap without."], "caution": "Some of these results are doubtful; see the notes after them.", "values": {"host_band_gap_eV": 4.71, "stable_charges": [2, 1, 0], "further_charges_may_be_stable": true, "transition_levels": [{"charges": "+2/+1", "above_valence_band_eV": 3.61, "below_conduction_band_eV": 1.1}, {"charges": "+1/0", "above_valence_band_eV": 3.79, "below_conduction_band_eV": 0.92}]}, "structure": {"cell": {"a": 7.536, "b": 5.258, "c": 11.195, "beta": 104.74}, "sites": [["Lu", "2e", 0, 0.1833, 0.25], ["Lu", "2f", 0.5, 0.2395, 0.25], ["Lu", "4g", 0.2963, 0.3167, 0.9213], ["W", "4g", 0.2213, 0.2438, 0.6132], ["O", "4g", 0.012, 0.142, 0.8863], ["O", "4g", 0.1326, 0.3466, 0.4499], ["O", "4g", 0.2105, 0.4827, 0.2291], ["O", "4g", 0.2894, 0.036, 0.7744], ["O", "4g", 0.3476, 0.0332, 0.0696], ["O", "4g", 0.4396, 0.4588, 0.604]], "relaxed_in": "r²SCAN", "starting_structure": "a measured one from the Crystallography Open Database"}, "ground_state": {"method": "r²SCAN", "program": "our DFT code", "energy_above_hull_meV_per_atom": 0, "magnetic_order": "none"}, "notes_on_the_results": {"notes": ["Charges from +2 to 0 were calculated, in a supercell of 72 atoms whose images lie 9.2 Å apart. There, at one mean-value k-point, away from Γ, VASP relaxed nine defect structures with PBEsol, and then, with r²SCAN, the best at each charge that the defect held. A relaxation stops, often at its first step in the second functional, once it is predicted to gain under 4 meV more in the first or 8 meV in the second, and that gain is counted. One that runs out of steps may have up to 50 meV left. The size correction (after Kumagai and Oba) uses a static permittivity of 16 to 29 by axis. Of three sites it is on the one that is lowest at a charge of +2, by 0.23 and 0.27 eV in PBEsol. Its other charges were started only there, and on another site its levels may differ. Of the six sites that O has, only three were calculated.", "VASP then ran HSE06 on three of the defect's structures and on the perfect cell, with the atoms held. Those are the states that were stable in r²SCAN or might become so, and the hybrid hasn't tested any other charge. The valence-band top is the perfect cell's highest level, moved by r²SCAN's step from its k-point to the true top, and the gap of 4.7 eV is HSE06's by our DFT code. These values leave out spin–orbit coupling, which narrows the ground state's gap by 0.16 eV.", "As the Fermi level rises through the gap, the defect's charge goes from +2 to +1, then 0. (+2/+1) lies 3.61 eV above the valence-band top and 1.10 eV below the conduction-band bottom. (+1/0) lies 3.79 eV above the valence-band top and 0.92 eV below the conduction-band bottom. No negative state was found to be stable in the gap.", "Counting from the valence-band top, the study from r²SCAN's energies, in the same gap, has (+2/+1) at 3.55 eV; (+1/0) at 3.73 eV.", "At a charge of +2, one O atom nearby moves 2.0 Å, into the empty site (so that the vacancy is then on that atom's site), and then has 1 W at 1.80 Å and 1 Lu at 2.28 Å. At a charge of +1, with one unpaired electron and 79% of the atoms' spin on one W, its nearest W (at first 1.87 Å away) moves about 0.2 Å outwards, and its nearest Lu (at first 2.19 Å away) moves about 0.1 Å outwards. At a charge of 0, its nearest W (at first 1.87 Å away) moves about 0.05 Å outwards, and its nearest Lu (at first 2.19 Å away) moves by under 0.05 Å on average.", "No run was made at a negative charge, since the search stops where PBEsol shows no level of the defect's own for more electrons, so such a state isn't ruled out.", "At a charge of +2 the vacancy has moved from the site that is named to a neighbouring one, which may be of another kind. Only the nearest neighbours are listed, so longer bonds may be left out.", "The charge +1 is stable by only 0.09 eV, which is within this method's error, so it may not be stable at all. In such a compound of W, HSE06's gap may be too wide as well as too narrow, and the levels' depths err with it.", "The remaining notes are on the crystal's structure and ground state.", "Learned potentials relaxed some other structures of this formula and put them higher, and DFT didn't calculate them, so one may still be lower.", "The ground state's band edges weren't searched for again with spin–orbit coupling, so its gap with that may be too wide."]}, "run_times": {"this_property": ["Our DFT code, r²SCAN single point (36 atoms, 24 k-points): 49 s on 4 vCPUs (Intel Xeon Platinum 8488C).", "Our DFT code, HSE06 single point with band energies (36 atoms, 12 k-points, bands at 3 k-points): 3.9 min on 16 vCPUs (AMD EPYC).", "Our DFT code, r²SCAN single point with band energies (36 atoms, 50 k-points, bands at 4 k-points): 32 s on 4 vCPUs (Intel Xeon 6975P-C).", "Our DFT code, r²SCAN DFPT Γ-point phonons, permittivity and Born charges with their ground state (36 atoms, 24 k-points, further k-points of its own for the field's response): 1.8 min on 16 vCPUs (AMD EPYC).", "pydefect, finite-size charge corrections, 10 runs: 2 to 3 s each on 4 vCPUs (AMD EPYC), summing to 27 s.", "Its runs, timed or not, include those on the perfect crystal, and the semilocal search for the defect's structures."]}}